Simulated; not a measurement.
{"formula": "Y3Ru2Ga9", "space_group": "Immm", "property": "electric field gradients and quadrupole couplings", "method": {"name": "r²SCAN", "program": "dft", "known_error": "In our tests on 74 crystals, 83 quadrupole couplings of various elements lay typically 10% from the measured ones, and within 25% four times in five, though small ones can be far off."}, "notes": ["The gradients are for atoms at rest. Vzz is the tensor's principal value of largest size. A coupling is the size of eQVzz/h, for the isotope's tabulated quadrupole moment Q (Stone, IAEA, INDC(NDS)-0833, 2021). A site's number counts its element's sites in the structure's order."], "caution": "Some of these results are doubtful; see the notes after them.", "structure": {"cell": {"a": 4.202, "b": 9.408, "c": 12.471}, "sites": [["Y", "2a", 0, 0, 0], ["Y", "4i", 0, 0, 0.3005], ["Ru", "4h", 0, 0.1746, 0.5], ["Ga", "2d", 0.5, 0, 0.5], ["Ga", "8l", 0, 0.2831, 0.1316], ["Ga", "8l", 0, 0.3638, 0.347]], "relaxed_in": "r²SCAN", "starting_structure": "a calculated one from the Alexandria database"}, "values": {"sites": {"Y1": {"Vzz_1e21_V_per_m2": -2.97, "asymmetry": 0.05}, "Y2": {"Vzz_1e21_V_per_m2": -6.32, "asymmetry": 0.08}, "Ru": {"Vzz_1e21_V_per_m2": -2.18, "asymmetry": 0.13, "isotope": "101Ru", "quadrupole_coupling_size_MHz": 24.2, "highest_NQR_line_MHz": 7.25}, "Ga1": {"Vzz_1e21_V_per_m2": -10.1, "asymmetry": 0.81, "Vzz_axis": "along a", "isotope": "69Ga", "quadrupole_coupling_size_MHz": 41.8, "highest_NQR_line_MHz": 23.0}, "Ga2": {"Vzz_1e21_V_per_m2": -4.51, "asymmetry": 0.74, "Vzz_axis": "along a", "isotope": "69Ga", "quadrupole_coupling_size_MHz": 18.6, "highest_NQR_line_MHz": 10.1}, "Ga3": {"Vzz_1e21_V_per_m2": 4.5, "asymmetry": 0.76, "Vzz_axis": "at 69° to its shortest bond (to Ga)", "isotope": "69Ga", "quadrupole_coupling_size_MHz": 18.6, "highest_NQR_line_MHz": 10.2}}}, "ground_state": {"method": "r²SCAN", "program": "dft", "energy_above_hull_meV_per_atom": 13, "magnetic_order": "none"}, "notes_on_the_results": {"notes": ["By Löwdin's projections, Ga1's p orbital along the axis of Vzz holds 0.89 electrons, and the two across it 0.67 each on average; Ga2's p orbital along the axis of Vzz holds 0.79 electrons, and the two across it 0.73 each on average; Ga3's p orbital along the axis of Vzz holds 0.71 electrons, and the two across it 0.79 each on average. These counts move charge from anions to cations, so they compare only between sites with like neighbours, and to about 0.03 electron. In our tests such counts followed large changes of a gradient, but not always those of about 10%.", "At Y1, Y2 and Ru, a coarser mesh of k-points may change the gradient by up to a quarter, or by 0.04 × 10²¹ V/m² where it is small.", "Where the asymmetry is near 1, Vzz's sign and axis say little."]}, "run_times": {"this_property": ["r²SCAN single point with electric field gradients, 2 runs (14 atoms): 13 s (400 k-points) and 19 s (768 k-points) on 16 vCPUs (AMD EPYC).", "r²SCAN single point (14 atoms, 400 k-points): 19 s on 16 vCPUs (AMD EPYC).", "Together these used 14 vCPU-minutes."]}}